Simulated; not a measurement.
{"fragment": "Ni(iPr-dad)2", "formula": "NiC16H32N4", "covered_by": "iPr-dad*, 1 in the cell, or 0.6 a nm²", "abbreviations": {"iPr-dad": "1,4-diisopropyl-1,4-diazabutadiene, C8H16N2"}, "face": "NiAl(110)", "about": "Part of a network of reactions for the thermal atomic layer deposition of NiAl on itself. The slab was cut from the crystal at rev-vdW-DF2's lattice (a = 2.881 Å), and is 6.2 Å thick, with its lowest 50% of atoms held and Al and Ni outermost. In rev-vdW-DF2 it had the lowest surface energy of 8 endings of 5 low-index faces that aren't polar, each in its smallest cell, at chemical potentials midway between those of the film's equilibria with its two neighbouring solids. In rev-vdW-DF2's tests of this slab with Cl, CO and an adatom, a finer k-mesh than the energies' moved an energy of adsorption by up to 0.02 eV (1.2%), a wider cell (where the site was the same) by 0.01 eV (1.1%), and more held layers by 0.04 eV (2.9%), where the percentages are of those energies' mean size.", "method": "Plane-wave PAW DFT in our DFT code. rev-vdW-DF2 made the structures and vibrations, from starts that learned potentials proposed, and r²SCAN+rVV10, optB88-vdW and RPBE are single points on those structures. optB88-vdW is close kin to rev-vdW-DF2, so their agreement shows little. RPBE has no dispersion, so it binds large fragments too weakly, to the slab and to each other. A star marks what is adsorbed. Energies are electronic, with no zero-point energy unless they say so. PET-MAD ran with D3 dispersion. The slab is Al56Ni56, with its lowest 56 atoms held, in a cell of 1.64 nm² by 30 Å, with a dipole correction. Its k-mesh is 2×2 shifted for structures and 3×3 for energies, which are extrapolated from a Gaussian smearing of 0.2 eV. Each energy had a search for lower electronic states. rev-vdW-DF2's also tested for a magnet, and the other methods have spin only where it found one. In a bond or a structure the slab's atoms are marked (s) and the layer's (l), and z is from the slab's highest atom under the layer alone. Atoms count as bonded within 1.22 times the sum of their covalent radii plus 0.1 Å, and hollows of different stacking aren't told apart. Wavenumbers are with the slab held still, so by the reduced mass the stretch of a bond to one of its atoms is too low, by up to about half where that atom is much the lighter. The layer is held still too, so the stretch of a heavy atom's bond to one of its light atoms can be several times too low. The layer's copies are spectators, and whatever the equation names is added to them. Every structure has that same count, which stay whole on the slab but are arranged anew, and its energy is taken against the layer alone, as its own search arranged it, which needn't be the lowest way. What is added can squeeze the spectators into the rest of a small cell, which can cost more than on a wide face at this coverage. Only a metal atom that is added, bare or in a complex, may bond to spectators, and not if one of its ligands is their like. Any other bond to one counts as another species, and so as another step. Whether such a layer would form, or last at a process's temperature, isn't tested here.", "the_layer_alone_in_rev-vdW-DF2": {"copies_by_their_bonds": {"C to 1 Ni; N to 1 Al; N to 1 Al and 1 Ni": 1}}, "known_errors": ["Against 9 binding energies of H, O and small molecules on Ru, Rh and Ir, derived from measurements, the mean absolute error was 0.33 eV (29% of the mean size) in rev-vdW-DF2, 0.49 (43%) in r²SCAN+rVV10, 0.33 (29%) in optB88-vdW and 0.29 (25%) in RPBE. In rev-vdW-DF2, all of them were too strong. RPBE's error is mostly that of NH₃ and two alkanes, which it binds too weakly or not at all. In rev-vdW-DF2, 7 differences between them of over 0.2 eV (0.61 on average) were 25% off, and 100% had the right sign. So rev-vdW-DF2 missed our pass mark (0.2 eV and 25%, with differences under 50% off and 85% right in sign). Trends between faces are barely tested. No measured case had a halogen, a precursor or a large ligand, or was on Mo or a compound.", "In all 26 whole reactions that were checked against tabulated enthalpies (of metal halides, carbonyls and RuO₄), all four methods put the way from the gaseous precursor to the film too far uphill, by a mean 1.6 to 1.9 eV a molecule (47% to 57% of the mean size). Their spread doesn't show this error, and how it's shared among the steps is unknown.", "That check is of clean faces. Among spectators only two values were checked, water's binding among O on Ru and CO's barrier to burning among O on Rh (with 0.44 of a layer, against the measured 0.5), and the mean absolute error was 0.18 eV (20% of the mean size) in rev-vdW-DF2, 0.33 (37%) in r²SCAN+rVV10, 0.18 (21%) in optB88-vdW and 0.27 (30%) in RPBE. These are too few for a pass.", "A lower arrangement may exist. A fragment that is no step's reactant has seldom had such a start.", "Of 161 random states and tops on covered faces, a search twice as long from another seed found one lower by over 0.1 eV for 29 (18%), by 1.12 eV at most, and only a higher one for 25. It found one for 1 of the 2 that had none.", "In 14 random cases with no spin in the narrower cells, VASP's r²SCAN+rVV10 gave the saddles' heights over their two ends within 0.008 eV of this program's on average (1.0% of their mean size), and 0.04 eV at worst."], "search": "The learned potential PET-MAD relaxed 56 starts, and then 32 changes to the lowest. The starts brought the free molecule down onto the layer or into a hole in it, or took its poses from the clean face, so a lower form may lie behind a barrier. Another learned potential relaxed the lowest again. DFT relaxed 5 of the proposed structures.", "reaction": "Ni(iPr-dad)2(g) → Ni(iPr-dad)2*", "its_energy_eV": {"covered": {"rev-vdW-DF2": -1.19, "r²SCAN+rVV10": -1.24, "optB88-vdW": -1.54, "RPBE": 0.61, "range": "2.15 eV, 188% of their mean size (0.35 eV without RPBE)", "signs": "differ, but only by RPBE's"}, "clean": {"rev-vdW-DF2": -1.76, "r²SCAN+rVV10": -2.03, "optB88-vdW": -1.95, "RPBE": 0.83}}, "rise_from_the_clean_face_eV": {"rev-vdW-DF2": 0.57, "r²SCAN+rVV10": 0.79, "optB88-vdW": 0.41, "RPBE": -0.22, "range": "1.01 eV, 203% of their mean size (0.38 eV without RPBE)", "signs": "differ, but only by RPBE's"}, "in_rev-vdW-DF2": {"bonded": "no bond to the slab", "bonded_on_the_clean_face": "Ni to 2 Al and 1 Ni; N to 1 Al (×2); C to 1 Ni", "bonds_to_the_slab_Å": "none, and the nearest contact is 2.39 Å", "own_bonds_Å": {"C2–C6": 1.52, "C6–C8": 1.53, "Ni1–N12": 1.89, "C6–N12": 1.47, "N12–C13": 1.34, "C13–C15": 1.41, "Ni1–N17": 1.88, "C15–N17": 1.33, "N17–C18": 1.47, "C18–C20": 1.53, "C18–C24": 1.53, "C28–C32": 1.53, "C32–C34": 1.53, "Ni1–N38": 1.88, "C32–N38": 1.47, "N38–C39": 1.33, "C39–C41": 1.41, "Ni1–N43": 1.88, "C41–N43": 1.33, "N43–C44": 1.48, "C44–C46": 1.53, "C44–C50": 1.53}, "bader_charge_e": 0.04, "bader_charges_e": {"Ni1": 0.88, "C2": 0.02, "C6": 0.33, "C8": 0.02, "N12": -1.06, "C13": 0.42, "C15": 0.48, "N17": -1.06, "C18": 0.36, "C20": 0.02, "C24": 0.01, "C28": 0.02, "C32": 0.36, "C34": 0.02, "N38": -1.06, "C39": 0.47, "C41": 0.47, "N43": -1.05, "C44": 0.35, "C46": 0.01, "C50": 0.02}, "work_function_eV": {"the_layer_alone": 4.12, "with_it": 3.55}, "wavenumbers_cm-1": "16 27 29 32 38 44 48 55 60 61 75 90 100 105 117 121 139 158 163 181 199 212 217 222 228 234 243 247 255 258 285 292 299 308 325 342 382 391 403 406 433 458 465 476 496 513 530 551 579 601 616 685 687 741 747 821 823 827 829 853 859 898 900 904 908 918 923 926 927 940 947 1008 1013 1063 1065 1089 1100 1104 1106 1118 1121 1125 1131 1151 1154 1158 1164 1221 1226 1262 1271 1286 1293 1306 1307 1316 1319 1339 1339 1342 1344 1354 1359 1361 1362 1364 1375 1418 1419 1420 1422 1425 1426 1429 1432 1435 1438 1440 1443 1445 1447 1448 1449 1457 1465 1476 1485 2677 2916 2925 2927 2930 2934 2935 2935 2936 2942 2946 2960 2985 2994 2996 2998 2999 3001 3001 3003 3004 3010 3012 3012 3016 3018 3018 3018 3037 3057 3065 3095", "to_the_nearest_spectators_Å": ["H27–H(l) 2.34"], "structure_Å": "Ni1 0.00 0.00 4.64; C2 2.77 -1.33 3.52; H3 2.90 -1.22 4.61; H4 2.67 -0.32 3.09; H5 3.67 -1.79 3.10; C6 1.55 -2.17 3.17; H7 1.53 -2.25 2.05; C8 1.64 -3.60 3.71; H9 0.78 -4.21 3.39; H10 1.68 -3.62 4.81; H11 2.55 -4.09 3.32; N12 0.30 -1.50 3.53; C13 -0.83 -1.99 2.99; H14 -0.84 -2.91 2.40; C15 -1.99 -1.25 3.30; H16 -2.98 -1.52 2.90; N17 -1.79 -0.22 4.11; C18 -2.94 0.59 4.56; H19 -2.52 1.31 5.28; C20 -3.97 -0.27 5.30; H21 -4.47 -0.97 4.61; H22 -4.74 0.38 5.74; H23 -3.49 -0.85 6.10; C24 -3.57 1.36 3.40; H25 -2.81 1.93 2.85; H26 -4.05 0.67 2.69; H27 -4.33 2.06 3.77; C28 2.11 -1.33 8.18; H29 2.28 -2.34 8.57; H30 3.09 -0.88 7.97; H31 1.61 -0.75 8.96; C32 1.25 -1.44 6.92; H33 1.78 -2.08 6.20; C34 -0.10 -2.10 7.21; H35 0.06 -3.10 7.65; H36 -0.68 -1.50 7.93; H37 -0.69 -2.21 6.29; N38 1.01 -0.16 6.22; C39 1.40 1.00 6.73; H40 1.98 1.08 7.65; C41 1.01 2.12 5.98; H42 1.25 3.15 6.27; N43 0.31 1.83 4.88; C44 -0.13 2.93 4.00; H45 -0.68 2.44 3.17; C46 1.07 3.65 3.40; H47 1.70 2.94 2.82; H48 1.69 4.12 4.18; H49 0.73 4.44 2.71; C50 -1.08 3.91 4.70; H51 -1.48 4.63 3.96; H52 -0.55 4.49 5.47; H53 -1.92 3.40 5.17; H(l) -6.46 2.48 4.63"}, "notes": ["Ni(iPr-dad)2* is bound differently on the clean face (Ni to 2 Al and 1 Ni; N to 1 Al (×2); C to 1 Ni), so the two faces' values are of unlike states."], "run_times": ["a search for a fragment's layers with the learned potential PET-MAD (268 atoms): 5,467 s on 16 vCPUs (AMD EPYC).", "anneals by molecular dynamics, and relaxations with a learned potential, and not DFT (138 atoms): 90 s on one shared H100.", "relaxations with a learned potential, and not DFT, 2 runs (138 to 191 atoms): 2 to 3 s each on one shared H100.", "rev-vdW-DF2 relaxation of a slab in our DFT code, 10 runs (138 to 191 atoms): 344 to 1,037 s each on 16 vCPUs (AMD EPYC, Intel Xeon).", "rev-vdW-DF2 single point on a slab in our DFT code, with a search for lower electronic states, 2 runs (138 atoms): 49 to 574 s each on 16 vCPUs (AMD EPYC).", "a search for a fragment's poses with the learned potential PET-MAD (165 atoms): 1,870 s on 16 vCPUs (AMD EPYC).", "a search for a fragment's poses among spectators with the learned potential PET-MAD (191 atoms): 1,031 s on 16 vCPUs (Intel Xeon).", "a run of our DFT code that needed more memory, 2 runs (138 to 191 atoms): 568 to 1,033 s each on 16 vCPUs (Intel Xeon).", "rev-vdW-DF2 single point on a slab in our DFT code, with a search for lower electronic states, 2 runs (138 to 191 atoms): 434 to 550 s each on 32 vCPUs (AMD EPYC, Intel Xeon).", "r²SCAN+rVV10 single point on a slab in our DFT code, with a search for lower electronic states, 2 runs (138 to 191 atoms): 303 to 690 s each on 16 vCPUs (AMD EPYC, Intel Xeon).", "optB88-vdW single point on a slab in our DFT code, with a search for lower electronic states, 2 runs (138 to 191 atoms): 129 to 179 s each on 16 vCPUs (AMD EPYC).", "RPBE single point on a slab in our DFT code, with a search for lower electronic states, 2 runs (138 to 191 atoms): 101 to 205 s each on 16 vCPUs (AMD EPYC, Intel Xeon).", "rev-vdW-DF2 force constants of an adsorbate by finite differences in our DFT code, 9 runs (191 atoms): 1,232 to 3,769 s each on 16 vCPUs (AMD EPYC, Intel Xeon)."]}